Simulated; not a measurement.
{"formula": "Li3Mg2WO6", "space_group": "C2/m", "property": "relaxed structure and formation energy", "method": {"name": "r²SCAN+U (U = 3 eV on W)", "program": "dft", "known_error": "On oxides and halides with a U in our tests, it missed measured formation enthalpies by 0.03 eV per atom and volumes by 1% on average. Its competing phases and elements may have used any of our builds. Put on one zero, their energies agreed within 0.13 meV per atom in nine of ten, but about one magnetic run in fifty ended in another state."}, "notes": ["A learned potential took the relaxation's first steps, and DFT finished it. No distortion of lower symmetry was looked for, except any that an order of spins or orbitals brings, so the crystal may be unstable against one.", "The values with spin–orbit coupling rest on a further run, with no atom moved and the spins started along c. All the others leave it out.", "The hull is built from a list of measured and predicted phases of these elements, in the same method. Most of those were relaxed by a learned potential and then loosely by DFT, which in a few left the potential's cell as it was.", "The energies of the metals with a U, and of O₂, F₂ and Cl₂, each have a shift that is fitted to measured formation enthalpies.", "A label such as Li1 counts that element's sites, in the structure's order.", "The formation energy is relative to bcc Li, hcp Mg, W's fitted energy and O₂'s fitted energy.", "Our list of phases has no other structure of this formula, so none was compared.", "Its gap is called direct or indirect in the zone of the magnetic cell, which is twice as large as the crystal's primitive cell and folds its bands.", "The formation energy isn't corrected for spin–orbit coupling.", "The gap in r²SCAN+U may be too narrow, but a U on Mo or W can also open a gap in a crystal that is really a metal.", "The magnetic orders were compared without spin–orbit coupling, which is strong on W, and can change which is lowest.", "r²SCAN+U can choose the wrong magnetic order, or give one to a crystal that really has none.", "A U can give moments to a compound with one d electron that really has none, as it does the metal SrVO₃, and VO₂, whose ions really pair."], "caution": "Some of these results are doubtful; see the notes after them.", "structure": {"cell": {"a": 5.134, "b": 9.052, "c": 5.092, "beta": 108.87}, "sites": [["Li", "2a", 0, 0, 0], ["Li", "4g", 0, 0.3185, 0], ["Mg", "4h", 0, 0.1702, 0.5], ["W", "2d", 0, 0.5, 0.5], ["O", "4i", 0.2586, 0, 0.7194], ["O", "8j", 0.2372, 0.338, 0.7338]], "relaxed_in": "r²SCAN+U (U = 3 eV on W)", "before_relaxation": {"source": "a calculated one from the Alexandria database", "space_group": "C2/m", "cell": {"a": 5.219, "b": 9.177, "c": 5.185, "beta": 108.94}, "sites": [["Li", "2a", 0, 0, 0], ["Li", "4g", 0, 0.3196, 0], ["Mg", "4h", 0, 0.1698, 0.5], ["W", "2d", 0, 0.5, 0.5], ["O", "4i", 0.2571, 0, 0.7202], ["O", "8j", 0.2374, 0.338, 0.733]]}}, "values": {"formation_energy_eV_per_atom": -2.517, "energy_above_hull_meV_per_atom": 48, "band_gap_eV": 1.87, "gap_is_direct": false, "least_direct_gap_eV": 1.92, "density_g_per_cm3": 5.18, "volume_Å3_per_atom": 9.33, "magnetic_order": "antiferromagnetic", "kind_of_order_is_decided_in_this_method": true, "net_moment_μB_per_formula_unit": 0.0, "band_gap_with_spin_orbit_eV": 1.84, "dimensions_of_bonding": 3, "is_polar": false, "nearest_neighbours_Å": {"W–O": 1.92, "Mg–O": 2.07, "Li–O": 2.1}, "neighbours": {"Li1": "6 O (4 at 2.15 and 2 at 2.24 Å) [LiO₆ octahedron, angles 86 to 94°]", "Li2": "6 O (2 at 2.10, 2 at 2.12 and 2 at 2.27 Å) [LiO₆ octahedron, angles 81 to 96°]", "Mg": "6 O (4 at 2.07 and 2 at 2.10 Å) [MgO₆ octahedron, angles 82 to 95°]", "W": "6 O (2 at 1.92 and 4 at 2.03 Å) [WO₆ octahedron]", "O1": "1 W at 1.92 Å, 2 Mg at 2.10 Å and 3 Li (1 at 2.24 and 2 at 2.27 Å)", "O2": "1 W at 2.03 Å, 2 Mg at 2.07 Å and 3 Li (1 at 2.10, 1 at 2.12 and 1 at 2.15 Å)"}, "shortest_distances_of_other_pairs_Å": {"Li–Li": 2.85, "Li–Mg": 2.88, "Mg–Mg": 2.95, "Li–W": 2.97, "Mg–W": 2.99}, "lowest_mixture_of_other_formulas": [{"formula": "Li4WO5", "space_group": "P-1", "share_of_atoms": 0.602, "formation_energy_eV_per_atom": -2.373, "structure_is_by_analogy": true}, {"formula": "MgO", "space_group": "Fm-3m", "share_of_atoms": 0.324, "formation_energy_eV_per_atom": -3.047, "structure_is_from": "the Materials Project"}, {"formula": "Li2MgW2O8", "space_group": "P-1", "share_of_atoms": 0.06, "formation_energy_eV_per_atom": -2.483, "structure_is_from": "OQMD"}, {"formula": "W", "share_of_atoms": 0.014}], "energy_above_that_mixture_meV_per_atom": 48}, "notes_on_the_results": {"notes": ["Through its 6 O, each Li shares edges with 6 Li, 4 Mg and 2 W, and corners with 4 Mg and 2 W. Through its 6 O, Mg shares edges with 6 Li, 3 Mg and 3 W, and corners with 6 Li. Through its 6 O, W shares edges with 6 Li and 6 Mg, and corners with 6 Li.", "The lowest calculated mixture of competing phases rests on the fitted energy of W, with which that metal's compounds are usually off by 0.1 eV for each of its atoms, and seldom by over 0.3. Alloys and other metal-rich compounds of W are left out in r²SCAN+U, and one of them might lower the mixture.", "Occupations of the d shells' natural orbitals, out of 1 for each spin, with U = 3 eV on W: W, majority 0.99, 0.39, 0.36, 0.30 × 2 and minority 0.37, 0.36, 0.27 × 2, 0.22.", "The electrons with a U may settle in several states, and this is the lowest that a search found in this cell."]}, "run_times": {"relaxation_and_ground_state": ["The learned potential PET-MAD, first guess at the structure, which DFT may not use (12 atoms): 10 s on 4 vCPUs (Intel Xeon).", "r²SCAN+U single point, 10 runs: from 7 s (12 atoms, 60 k-points, light settings) to 24 s (12 atoms, 100 k-points, spin-polarised) on 4 vCPUs (Intel Xeon), summing to 2.5 min.", "r²SCAN+U single point, 5 runs (spin-polarised): from 7 s (12 atoms, 360 k-points) to 23 s (24 atoms, 192 k-points) on 16 vCPUs, summing to 62 s.", "r²SCAN+U search for the lowest filling of the orbitals, 2 runs (spin-polarised, light settings): 17 s (24 atoms, 12 k-points) and 2.2 min (12 atoms, 3×3×3 k-mesh) on 4 vCPUs (Intel Xeon).", "r²SCAN+U relaxation (12 atoms, 100 k-points, spin-polarised, 10 steps): 17 s on 16 vCPUs (Intel Xeon).", "r²SCAN+U single point with band energies, 3 runs (24 atoms, spin-polarised): from 9 s (30 k-points, bands at 12 k-points) to 33 s (192 k-points, bands at 78 k-points) on 16 vCPUs (Intel Xeon), summing to 59 s.", "r²SCAN+U+SOC single point with band energies (24 atoms, 30 k-points, bands at 12 k-points): 22 s on 16 vCPUs (Intel Xeon).", "Together these used 63 vCPU-minutes."]}}